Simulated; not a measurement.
{"formula": "MgSc2Se4", "space_group": "Fd-3m", "property": "Bader charges", "method": {"name": "r²SCAN, with Bader's analysis of the density", "program": "our DFT code", "known_error": "In our tests on over 100 crystals, our DFT code's and VASP's mean charges of an element differed by 0.01 e in the median, and by about 0.3 e at most, in perchlorates, where our DFT code's match a calculation with all the electrons."}, "notes": ["A Bader charge is not an oxidation state: in a salt it's usually smaller, and in an alloy it also counts how the atoms share the space.", "Our own script averages the atoms' charges, and gives any maximum of the density on a bond between two like atoms of a non-metal or metalloid to those atoms.", "The remaining notes are on the crystal's structure and ground state.", "The gap in r²SCAN is typically 20 to 30% too narrow, by our tests."], "caution": "The crystal's structure or ground state is in some doubt; see the notes after the results.", "values": {"mean_charges_e": {"Mg": 1.66, "Sc": 1.83, "Se": -1.33}, "mean_basin_volumes_Å3": {"Mg": 7.0, "Sc": 10.8, "Se": 36.5}}, "structure": {"origin_choice": 2, "cell": {"a": 11.176}, "sites": [["Mg", "8a", 0.125, 0.125, 0.125], ["Sc", "16d", 0.5, 0.5, 0.5], ["Se", "32e", 0.2575, 0.2575, 0.2575]], "relaxed_in": "r²SCAN", "starting_structure": "a calculated one from the Materials Project"}, "ground_state": {"method": "r²SCAN", "program": "our DFT code", "energy_above_hull_meV_per_atom": 0, "magnetic_order": "none"}, "notes_on_the_results": {"notes": ["The remaining notes are on the crystal's structure and ground state.", "Learned potentials relaxed some other structures of this formula and put them higher, and DFT didn't calculate them, so one may still be lower."]}, "run_times": {"this_property": ["Our DFT code, r²SCAN single point with Bader charges (14 atoms, 5×5×5 k-mesh): 18 s on 4 vCPUs (AMD EPYC)."]}}